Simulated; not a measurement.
{"formula": "KZn2(BO3)Cl2", "space_group": "R32", "property": "point defect", "of": {"defect": "Pm on Zn's site"}, "method": {"name": "HSE06 supercell at one k-point, with the atoms held where r²SCAN left them after a search in PBEsol, and corrected for its size, with the 4f electrons of Pm held in the core, as many as Pm³⁺ has", "program": "VASP 6.6.1, with our DFT code for the band gap and the permittivities, and pydefect 0.10.1 for the correction", "known_error": "This sort of defect wasn't checked systematically, but donors' levels deeper than 0.1 eV were 0.3 eV from measured ones on average, and anion vacancies' 0.5 eV; any level at which the 4f shell of Pm gains or loses an electron is missing, and so is any charge that needs one."}, "notes": ["Charges from +1 to −1 were calculated, in a supercell of 54 atoms whose images lie 9.9 Å apart. There, at one mean-value k-point, away from Γ, VASP relaxed eleven defect structures with PBEsol, and then, with r²SCAN, the best at each charge that the defect held. A relaxation stops, often at its first step in the second functional, once it is predicted to gain under 4 meV more in the first or 8 meV in the second, and that gain is counted. One that runs out of steps may have up to 50 meV left. The size correction (after Kumagai and Oba) uses a static permittivity of 4.6 to 5.6 by axis.", "Only the nearest neighbours are listed, so longer bonds may be left out.", "The remaining notes are on the crystal's structure and ground state.", "The gap in r²SCAN is typically 20 to 30% too narrow, by our tests."], "caution": "Some of these results are doubtful; see the notes after them.", "values": {"host_band_gap_eV": 5.59, "stable_charges": [1, 0], "further_charges_may_be_stable": true, "transition_levels": [{"charges": "+1/0", "above_valence_band_eV": null, "below_conduction_band_eV": null}]}, "structure": {"cell": {"a": 4.948, "c": 26.383}, "sites": [["K", "3a", 0, 0, 0], ["Zn", "6c", 0, 0, 0.1944], ["B", "3b", 0, 0, 0.5], ["O", "9e", 0.2774, 0, 0.5], ["Cl", "6c", 0, 0, 0.2798]], "relaxed_in": "r²SCAN", "starting_structure": "a calculated one from the Materials Project"}, "ground_state": {"method": "r²SCAN", "program": "our DFT code", "energy_above_hull_meV_per_atom": 0, "magnetic_order": "none"}, "notes_on_the_results": {"notes": ["VASP then ran HSE06 on two of the defect's structures and on the perfect cell, with the atoms held. Those are the states that were stable in r²SCAN or might become so, and the hybrid hasn't tested any other charge. The valence-band top is the perfect cell's highest level, moved by r²SCAN's step from its k-point to the true top, and the gap of 5.6 eV is HSE06's by our DFT code.", "As the Fermi level rises through the gap, the defect's charge goes from +1 to 0. (+1/0) isn't settled: at a charge of 0, the study in r²SCAN, with self-interaction taken out, traps its electron, and the hybrid binds it less than that study does, and by under 0.6 eV if at all, on a structure from that study. It isn't known whether the defect can turn negative.", "Counting from the valence-band top, the study from r²SCAN's energies, in the same gap, has (+1/0) at 4.37 eV. That study's energy at a charge of 0 isn't plain r²SCAN's, whose self-interaction tends to spread a carrier. The trapped electron's energy is taken from its orbital, as calculated in the same structure without that carrier. Not all of that study's levels are settled.", "At a charge of +1, it has 3 O at 2.20 Å and 1 Cl at 2.63 Å, where Zn had 3 O at 1.95 Å and 1 Cl at 2.25 Å, and lies 0.3 Å off the site.", "With self-interaction taken out, the study in r²SCAN traps an electron 1.22 eV from the conduction-band bottom, at a charge of 0. Methods can differ by half an eV or more on such a carrier, even on one structure.", "The 4f electrons of Pm are held in the core, so any band edge, level or trapping that they would bring is left out. At a charge of −1 the extra electrons spread widely from each of the search's usual starting structures that settled in PBEsol, whose conduction band lies too low. So four distorted starting structures were relaxed again at a k-point where that band lies 0.79 eV higher. The lowest structure that kept those electrons localised was relaxed in r²SCAN at the usual k-point, but gave no such state there. A DX centre isn't ruled out.", "These further numbers aren't settled. A state at a charge of 0 isn't counted, since a carrier is bound less than in r²SCAN with its self-interaction taken out. If it is counted, then by HSE06's own states, at +1 and 0, (+1/0) lies 0.39 eV below the conduction-band bottom.", "No starting structure put a second electron into the first one's distortion, so a state with two may lie lower than any here, which would deepen its level or add one.", "HSE06 often makes so wide a gap too narrow, by a few tenths of an eV or, in the widest, by over 2 eV, so levels may lie further from one edge or both than is given, and one just inside the true gap may be missed."]}, "run_times": {"this_property": ["Our DFT code, r²SCAN single point (9 atoms, 50 k-points): 5 s on 4 vCPUs (AMD EPYC).", "Our DFT code, HSE06 single point with band energies (9 atoms, 32 k-points, bands at 1 k-point): 23 s on 16 vCPUs (AMD EPYC).", "Our DFT code, r²SCAN single point with band energies (9 atoms, 108 k-points, bands at 4 k-points): 5 s on 4 vCPUs (AMD EPYC).", "Our DFT code, r²SCAN DFPT Γ-point phonons, permittivity and Born charges with their ground state (9 atoms, 50 k-points, further k-points of its own for the field's response): 16 s on 16 vCPUs (AMD EPYC).", "pydefect, finite-size charge corrections, 17 runs: 2 to 4 s each on 4 vCPUs, summing to 45 s.", "Its runs, timed or not, include those on the perfect crystal, and the semilocal search for the defect's structures."]}}